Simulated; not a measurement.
{"formula": "RbKCeCl6", "space_group": "P-31c", "property": "refractive index and optical absorption", "method": {"name": "r²SCAN+rVV10 by independent particles, moved to HSE06's gap, without excitons, local fields, phonons or spin–orbit coupling", "program": "dft", "known_error": "In our tests on 54 crystals with direct gaps over 1.2 eV, it missed the refractive index measured below the gap by 3% on average, while Abbe numbers were about a quarter too high, and absorption near the edge was often only half the measured."}, "notes": ["r²SCAN+rVV10 misplaces the f levels of Ce, so the transitions from or to them are unreliable.", "The onsets share the error of HSE06's gap. In our three tests on gaps that end in an empty f level, HSE06 without spin–orbit coupling lay 0 to 1.1 eV above the measured optical gap.", "Coordinates of k are in the reciprocal axes of the conventional cell.", "The remaining notes are on the crystal's structure and ground state.", "The gap of a halide in r²SCAN+rVV10 is typically 25 to 35% too narrow, by our tests."], "caution": "Some of these results are doubtful; see the notes after them.", "values": {"refractive_index_at_long_wavelengths": 1.67, "electronic_permittivity": 2.79, "refractive_index_at_589_nm": 1.72, "refractive_index_at_589_nm_by_polarisation": {"across c": 1.73, "along c": 1.71}, "birefringence_at_long_wavelengths": 0.015, "birefringence_at_589_nm": 0.016, "abbe_number": 14, "onset_of_direct_absorption_at_1_per_μm_eV": 3.42, "onset_above_band_gap_eV": 0.16, "onset_of_direct_absorption_at_10_per_μm_eV": 3.47, "direct_absorption_at_589_nm_per_μm": 0, "efficiency_of_an_ideal_solar_cell_0.5_μm_thick_by_direct_absorption_percent": 1.6}, "structure": {"cell": {"a": 7.702, "c": 12.206}, "sites": [["Rb", "2b", 0, 0, 0], ["K", "2c", "1/3", "2/3", 0.25], ["Ce", "2d", "2/3", "1/3", 0.25], ["Cl", "12i", 0.0469, 0.3905, 0.6282]], "relaxed_in": "r²SCAN+rVV10", "starting_structure": "a calculated one from the Alexandria database"}, "ground_state": {"method": "r²SCAN+rVV10", "program": "dft", "energy_above_hull_meV_per_atom": 40, "magnetic_order": "none"}, "notes_on_the_results": {"notes": ["Every transition is moved up by 1.36 eV, which makes the least direct gap 3.26 eV, as in HSE06. That is also its band gap.", "The transition across r²SCAN+rVV10's least direct gap, at a point near k = (0.67, −0.33, 0.34), is forbidden or nearly so: its Kane energy 2|p|²/m is under 0.01 eV. The first transition at that point whose mean Kane energy is 1 eV or more lies 2.09 eV higher.", "The polarisations' onsets lie close together: their spread, from where one reaches 1 per μm to where all do, is 0.01 eV.", "Up to 10 eV, the mean ε₂, smoothed by 0.1 eV, has peaks of 1.9 at 3.7 eV, 2.8 at 5.5 eV and 4.2 at 8.0 eV.", "Spin–orbit coupling, which is left out, narrows the band gap by 0.09 eV, and may move the onsets by as much."]}, "run_times": {"this_property": ["HSE06 single point with band energies (18 atoms, 18 k-points, bands at 3 k-points): 2.1 min on 16 vCPUs (AMD EPYC).", "r²SCAN+rVV10 single point with independent-particle optics (18 atoms, 48 k-points, 203 bands, k·p interpolation between the k-points): 61 s on 4 vCPUs (AMD EPYC).", "r²SCAN+rVV10 single point with independent-particle optics (18 atoms, 48 k-points, 1 k-point for the optics, 61 empty bands): 63 s on 4 vCPUs (AMD EPYC).", "Together these used 42 vCPU-minutes."]}}